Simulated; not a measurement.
{"material": "amorphous Hf₀.₈Er₀.₂O₁.₉ on InP", "family": "amorphous insulators on silicon, germanium and other cubic channels", "design": {"channel": "InP", "host": "Hf", "guest": "Er", "share": 0.2, "nitrogen": 0}, "what": "one periodic stack of amorphous Hf₀.₈Er₀.₂O₁.₉ and InP(001), with two interfaces", "formula": "Er10Hf40In48O107P40", "method": "A stack is periodic, with two abrupt interfaces on InP(001), and has no native oxide, interlayer, hydrogen or fixed charge. Both of the channel's faces end in In. The insulator has just enough extra anions to take the electrons of the faces' cut bonds. The insulator was melted and quenched between the faces by the learned potential PET-MAD, with every mass set to 25 u, under restraints that keep the channel whole, its back bonds free of anions, the anions apart and the film unpolarised. Then r²SCAN relaxed it for up to about eight steps at one k-point, with the channel's inner planes held, and lined up the two sides by the potentials at their atoms. The insulator's edges are medians over 6 cells of the glass alone, which PET-MAD quenched and r²SCAN relaxed. They are from PBE0 with 1/ε∞ of exact exchange, in one snapshot of PET-MAD's zero-point and 300 K vibrations. The channel's edges are HSE06's at r²SCAN's lattice, with the valence edge raised as spin–orbit coupling raises r²SCAN's. The code is our DFT code, but for the channel's lattice and spin–orbit shift and the glass's ε∞, which are VASP's.", "check_against_measurements": {"summary": "This method failed its check, against internal photoemission from one group on 12 channels and photoemission from seven groups on silicon. Between channels, a change in the insulator's conduction edge over the channel's valence edge was 0.68 eV off (root mean square), where 0.5 was allowed and predicting no change gives 0.70. A change of insulator was 0.69 eV off for electrons, against 0.64, and 0.87 for holes, against 0.92. Without silica, both were about twice as far off as predicting no change. Against internal photoemission, the conduction edges of insulators other than silica lay 0.5 eV too low on silicon, on average, and 0.5 eV too high on germanium. Barriers for holes were 0.7 eV too high on average, and Al₂O₃'s and HfO₂'s on silicon 0.9 to 2.3 eV too high. Nine of the alloy channels weren't compared, SiGe among them. The channel's gap, which the barrier for electrons subtracts, is unchecked, as are the density, the permittivity and the bonds.", "properties": {}}, "known_limit": "Where our DFT code holds a lanthanide's 4f shell in the core, it uses pslibrary's PAW files with an added f projector. That projector was set by agreement with VASP, so a repeat in VASP isn't wholly independent.", "caveats": ["The potential feels no long-range field, and it sets where the ions near the interface end up, and so the interface's dipole. Melting eight pairs again in r²SCAN moved their mean barriers by up to 0.7 eV, and the standard errors leave that out.", "A stack has a gap if r²SCAN gives it over 0.3 eV at its one k-point. The others are averaged in, and the mean is unsound if they are the majority.", "The learned potential treated Er as Y. DFT has Er with its 4f shell in the core, so the edges leave out any 4f levels.", "By our own rule, a cell is partly crystallised if its cations' strongest Bragg peak is over half a perfect crystal's. Glassy ones have 0.15 to 0.4 of it, and some lie between.", "The hybrid's gaps of these glasses can miss those of real films by about 2 eV either way. Silica's is 9.9 eV against a measured 8.9 (Afanas'ev and Stesmans, 2000)."], "this_stack": {"electron_barrier_ev": 2.508, "hole_barrier_ev": 2.398, "r2scan_gap_at_one_k_point_ev": 1.506}, "mean_of_all_stacks": {"electron_barrier_ev": 2.725, "hole_barrier_ev": 2.181, "percent_with_a_gap": 100.0}, "partly_crystallised": false, "strongest_bragg_peak_of_the_cations": 0.218, "mean_atom_of_the_channel_faces": {"bonds_to_insulator_anions": 2.5, "bonds_to_insulator_cations": 0.062, "bonds_along_the_face": 0.0, "share_with_under_four_bonds": 0.062}, "largest_force_left_ev_angstrom": 0.146, "quench_ps": 13.8, "structure_from_learned_potential": {"lattice_angstrom": [[11.81, 0.0, 0.0], [0.0, 11.81, 0.0], [0.0, 0.0, 32.093]], "sites_fractional": [["In", 0.0067, 0.0543, 0.4698], ["In", 0.2591, 0.2754, 0.4657], ["In", 0.0157, 0.4969, 0.4632], ["In", 0.244, 0.7522, 0.4498], ["In", 0.5169, 0.0134, 0.4637], ["In", 0.7608, 0.2579, 0.4547], ["In", 0.4866, 0.4887, 0.4567], ["In", 0.7651, 0.7604, 0.4605], ["P", 0.1325, 0.3757, 0.4129], ["P", 0.3803, 0.1325, 0.4193], ["P", 0.1105, 0.8949, 0.4193], ["P", 0.3821, 0.6282, 0.4109], ["P", 0.6253, 0.3766, 0.4111], ["P", 0.8823, 0.1291, 0.4103], ["P", 0.63, 0.8762, 0.416], ["P", 0.8869, 0.6255, 0.4171], ["In", 0.0066, 0.2547, 0.3665], ["In", 0.2524, 0.0059, 0.3715], ["In", 0.0024, 0.7562, 0.3694], ["In", 0.2525, 0.5016, 0.367], ["In", 0.4991, 0.2479, 0.3677], ["In", 0.7522, 0.0001, 0.3681], ["In", 0.5072, 0.756, 0.3674], ["In", 0.7552, 0.5059, 0.3687], ["P", 0.125, 0.125, 0.322], ["P", 0.375, 0.375, 0.322], ["P", 0.125, 0.625, 0.322], ["P", 0.375, 0.875, 0.322], ["P", 0.625, 0.125, 0.322], ["P", 0.875, 0.375, 0.322], ["P", 0.625, 0.625, 0.322], ["P", 0.875, 0.875, 0.322], ["In", 0.0, 0.0, 0.276], ["In", 0.25, 0.25, 0.276], ["In", 0.0, 0.5, 0.276], ["In", 0.25, 0.75, 0.276], ["In", 0.5, 0.0, 0.276], ["In", 0.75, 0.25, 0.276], ["In", 0.5, 0.5, 0.276], ["In", 0.75, 0.75, 0.276], ["P", 0.125, 0.375, 0.23], ["P", 0.375, 0.125, 0.23], ["P", 0.125, 0.875, 0.23], ["P", 0.375, 0.625, 0.23], ["P", 0.625, 0.375, 0.23], ["P", 0.875, 0.125, 0.23], ["P", 0.625, 0.875, 0.23], ["P", 0.875, 0.625, 0.23], ["In", 0.0, 0.25, 0.184], ["In", 0.25, 0.0, 0.184], ["In", 0.0, 0.75, 0.184], ["In", 0.25, 0.5, 0.184], ["In", 0.5, 0.25, 0.184], ["In", 0.75, 0.0, 0.184], ["In", 0.5, 0.75, 0.184], ["In", 0.75, 0.5, 0.184], ["P", 0.125, 0.125, 0.138], ["P", 0.375, 0.375, 0.138], ["P", 0.125, 0.625, 0.138], ["P", 0.375, 0.875, 0.138], ["P", 0.625, 0.125, 0.138], ["P", 0.875, 0.375, 0.138], ["P", 0.625, 0.625, 0.138], ["P", 0.875, 0.875, 0.138], ["In", 0.0051, 0.9949, 0.0914], ["In", 0.2474, 0.2529, 0.0919], ["In", 0.0024, 0.4949, 0.091], ["In", 0.2565, 0.7457, 0.0899], ["In", 0.513, 0.9858, 0.0946], ["In", 0.7568, 0.2494, 0.0909], ["In", 0.5007, 0.5013, 0.0907], ["In", 0.7551, 0.7479, 0.0911], ["P", 0.1143, 0.3631, 0.044], ["P", 0.3871, 0.1201, 0.0575], ["P", 0.1296, 0.8701, 0.0415], ["P", 0.3909, 0.6324, 0.0411], ["P", 0.6334, 0.3798, 0.0426], ["P", 0.8852, 0.1235, 0.0454], ["P", 0.6269, 0.8647, 0.0452], ["P", 0.893, 0.6296, 0.0412], ["In", 0.0246, 0.2009, 0.9903], ["In", 0.2795, 0.9955, 0.0083], ["In", 0.0382, 0.7273, 0.99], ["In", 0.2574, 0.4896, 0.0085], ["In", 0.5078, 0.2321, 0.0075], ["In", 0.7517, 0.0024, 0.0038], ["In", 0.5022, 0.7696, 0.9854], ["In", 0.7267, 0.5416, 0.0038], ["O", 0.8781, 0.3533, 0.5743], ["O", 0.8501, 0.7967, 0.6272], ["Hf", 0.2378, 0.1253, 0.5532], ["O", 0.738, 0.3208, 0.9178], ["O", 0.4128, 0.7008, 0.9258], ["Hf", 0.0669, 0.3618, 0.7924], ["Hf", 0.0627, 0.1137, 0.6276], ["Er", 0.8857, 0.6294, 0.6601], ["O", 0.1471, 0.7409, 0.7632], ["O", 0.6197, 0.1013, 0.9804], ["O", 0.3587, 0.76, 0.8389], ["Hf", 0.7218, 0.6717, 0.7447], ["Hf", 0.7001, 0.0035, 0.7405], ["Er", 0.1208, 0.7875, 0.5912], ["Hf", 0.9785, 0.2821, 0.5307], ["O", 0.8825, 0.3644, 0.485], ["O", 0.5886, 0.4481, 0.854], ["Hf", 0.9471, 0.2182, 0.7141], ["O", 0.6349, 0.7317, 0.8687], ["O", 0.0298, 0.2604, 0.6578], ["Hf", 0.8455, 0.1234, 0.8081], ["O", 0.948, 0.0979, 0.8556], ["Hf", 0.2645, 0.2898, 0.7357], ["O", 0.9572, 0.755, 0.931], ["O", 0.4949, 0.238, 0.8299], ["O", 0.4104, 0.9264, 0.9733], ["Hf", 0.2208, 0.5442, 0.5321], ["Er", 0.5765, 0.4748, 0.6534], ["O", 0.5796, 0.4383, 0.5082], ["O", 0.6665, 0.8397, 0.7525], ["Er", 0.7241, 0.4884, 0.5539], ["O", 0.6662, 0.666, 0.9655], ["O", 0.5371, 0.6497, 0.6268], ["O", 0.1239, 0.1725, 0.495], ["O", 0.0155, 0.4926, 0.6455], ["O", 0.417, 0.8026, 0.7341], ["Hf", 0.7419, 0.0855, 0.6453], ["Hf", 0.7337, 0.0302, 0.5302], ["Hf", 0.1784, 0.7769, 0.6938], ["O", 0.419, 0.168, 0.9499], ["O", 0.6929, 0.0396, 0.8081], ["Hf", 0.5273, 0.9753, 0.5905], ["O", 0.6224, 0.0959, 0.6945], ["Hf", 0.1563, 0.3928, 0.8885], ["O", 0.5216, 0.0573, 0.7595], ["O", 0.2329, 0.3137, 0.8018], ["Hf", 0.1985, 0.491, 0.6544], ["O", 0.1495, 0.4239, 0.7385], ["Hf", 0.7727, 0.3979, 0.7527], ["O", 0.0429, 0.7433, 0.6575], ["Hf", 0.5269, 0.2217, 0.7302], ["O", 0.188, 0.9566, 0.5442], ["Hf", 0.9596, 0.7953, 0.7746], ["O", 0.8137, 0.2247, 0.664], ["Hf", 0.3749, 0.6593, 0.606], ["O", 0.1324, 0.9724, 0.8838], ["O", 0.8893, 0.1292, 0.5165], ["O", 0.5929, 0.8654, 0.931], ["O", 0.2855, 0.497, 0.8671], ["O", 0.3682, 0.8659, 0.4761], ["O", 0.3551, 0.5804, 0.7826], ["O", 0.5381, 0.875, 0.8214], ["Hf", 0.3382, 0.8763, 0.5356], ["O", 0.7941, 0.4982, 0.8007], ["O", 0.2703, 0.7637, 0.6404], ["O", 0.789, 0.957, 0.6862], ["O", 0.2478, 0.9366, 0.7066], ["O", 0.4173, 0.3421, 0.7545], ["O", 0.3344, 0.439, 0.492], ["O", 0.86, 0.93, 0.787], ["Hf", 0.2751, 0.2573, 0.9529], ["Hf", 0.1276, 0.0165, 0.7369], ["O", 0.5809, 0.4187, 0.5878], ["Hf", 0.4474, 0.3857, 0.5479], ["O", 0.3545, 0.1552, 0.7104], ["O", 0.3634, 0.3403, 0.998], ["O", 0.3656, 0.5295, 0.6472], ["Hf", 0.9894, 0.657, 0.881], ["O", 0.052, 0.2981, 0.8505], ["Er", 0.1867, 0.8466, 0.8396], ["O", 0.8171, 0.8976, 0.9588], ["O", 0.6639, 0.2757, 0.7578], ["O", 0.43, 0.9691, 0.8836], ["O", 0.0802, 0.5223, 0.8076], ["O", 0.4484, 0.8197, 0.5799], ["O", 0.803, 0.8834, 0.8752], ["Hf", 0.1951, 0.5792, 0.7651], ["O", 0.7601, 0.6549, 0.5123], ["O", 0.9823, 0.7329, 0.556], ["O", 0.5125, 0.3004, 0.674], ["O", 0.9265, 0.1203, 0.9428], ["O", 0.5659, 0.898, 0.649], ["O", 0.2015, 0.6074, 0.7012], ["O", 0.1917, 0.5633, 0.5959], ["Hf", 0.6598, 0.7661, 0.6302], ["O", 0.5906, 0.1156, 0.8856], ["O", 0.7135, 0.6992, 0.683], ["O", 0.233, 0.13, 0.6179], ["O", 0.0351, 0.5062, 0.8978], ["Er", 0.9527, 0.9662, 0.9075], ["O", 0.1878, 0.1295, 0.9801], ["O", 0.836, 0.1128, 0.7434], ["O", 0.8158, 0.6263, 0.8859], ["O", 0.8152, 0.8899, 0.5064], ["O", 0.2514, 0.4429, 0.9418], ["Hf", 0.8224, 0.7649, 0.5565], ["O", 0.5945, 0.6388, 0.7911], ["Hf", 0.451, 0.7311, 0.7857], ["O", 0.3395, 0.2362, 0.5218], ["O", 0.0797, 0.2967, 0.9364], ["O", 0.0721, 0.1905, 0.5719], ["Hf", 0.8984, 0.3692, 0.638], ["O", 0.1047, 0.9715, 0.7942], ["O", 0.2625, 0.7236, 0.5489], ["Hf", 0.9434, 0.9043, 0.6618], ["Hf", 0.4852, 0.0638, 0.8277], ["Er", 0.9067, 0.2591, 0.8992], ["Er", 0.4041, 0.4014, 0.8216], ["O", 0.7763, 0.2477, 0.8415], ["Hf", 0.6379, 0.2795, 0.8722], ["Hf", 0.7167, 0.8622, 0.822], ["O", 0.3219, 0.056, 0.8175], ["O", 0.6687, 0.0931, 0.5876], ["Hf", 0.3716, 0.2193, 0.6451], ["O", 0.8, 0.721, 0.803], ["O", 0.7688, 0.4723, 0.6412], ["Hf", 0.7498, 0.774, 0.923], ["O", 0.0861, 0.9412, 0.6284], ["O", 0.6704, 0.1261, 0.4833], ["O", 0.0141, 0.765, 0.8325], ["O", 0.3856, 0.0323, 0.5581], ["O", 0.9193, 0.2799, 0.7777], ["O", 0.2632, 0.2492, 0.8895], ["O", 0.7475, 0.6418, 0.5916], ["Hf", 0.4809, 0.8097, 0.8813], ["O", 0.3739, 0.3112, 0.5957], ["O", 0.3859, 0.541, 0.5572], ["O", 0.0156, 0.0664, 0.6906], ["O", 0.1816, 0.6362, 0.9718], ["O", 0.1541, 0.6215, 0.4818], ["O", 0.029, 0.8752, 0.7202], ["O", 0.4511, 0.0719, 0.636], ["O", 0.693, 0.8766, 0.5791], ["O", 0.1612, 0.7082, 0.8879], ["O", 0.5712, 0.9689, 0.523], ["Hf", 0.5174, 0.0345, 0.9355], ["Er", 0.4384, 0.965, 0.6984], ["Hf", 0.697, 0.5787, 0.8416], ["O", 0.8947, 0.3841, 0.709], ["Hf", 0.2695, 0.6118, 0.917], ["O", 0.896, 0.0415, 0.6204], ["O", 0.2554, 0.3357, 0.6739], ["O", 0.8935, 0.6823, 0.7315], ["Er", 0.1723, 0.124, 0.848], ["O", 0.1118, 0.1938, 0.746], ["O", 0.6789, 0.51, 0.7228], ["O", 0.0908, 0.4233, 0.5211]]}, "structure_after_r2scan": {"lattice_angstrom": [[11.81, 0.0, 0.0], [0.0, 11.81, 0.0], [0.0, 0.0, 32.093]], "sites_fractional": [["In", 0.986, 0.056, 0.4721], ["In", 0.246, 0.2715, 0.4677], ["In", 0.0001, 0.496, 0.4613], ["In", 0.2295, 0.7472, 0.4492], ["In", 0.4958, 0.0089, 0.4645], ["In", 0.7473, 0.2449, 0.4564], ["In", 0.4712, 0.485, 0.4606], ["In", 0.749, 0.759, 0.4616], ["P", 0.124, 0.375, 0.4138], ["P", 0.3687, 0.134, 0.4197], ["P", 0.1003, 0.8935, 0.4192], ["P", 0.3746, 0.6254, 0.4127], ["P", 0.6159, 0.3763, 0.4147], ["P", 0.8725, 0.1254, 0.4102], ["P", 0.6171, 0.8768, 0.4168], ["P", 0.8753, 0.6288, 0.417], ["In", 0.0023, 0.251, 0.3672], ["In", 0.2463, 0.0022, 0.3722], ["In", 0.9987, 0.7535, 0.3695], ["In", 0.2487, 0.4974, 0.3676], ["In", 0.4964, 0.2463, 0.3689], ["In", 0.7456, 0.9938, 0.3682], ["In", 0.5018, 0.7511, 0.3678], ["In", 0.7486, 0.5007, 0.37], ["P", 0.125, 0.125, 0.322], ["P", 0.375, 0.375, 0.322], ["P", 0.125, 0.625, 0.322], ["P", 0.375, 0.875, 0.322], ["P", 0.625, 0.125, 0.322], ["P", 0.875, 0.375, 0.322], ["P", 0.625, 0.625, 0.322], ["P", 0.875, 0.875, 0.322], ["In", 0.0, 0.0, 0.276], ["In", 0.25, 0.25, 0.276], ["In", 0.0, 0.5, 0.276], ["In", 0.25, 0.75, 0.276], ["In", 0.5, 0.0, 0.276], ["In", 0.75, 0.25, 0.276], ["In", 0.5, 0.5, 0.276], ["In", 0.75, 0.75, 0.276], ["P", 0.125, 0.375, 0.23], ["P", 0.375, 0.125, 0.23], ["P", 0.125, 0.875, 0.23], ["P", 0.375, 0.625, 0.23], ["P", 0.625, 0.375, 0.23], ["P", 0.875, 0.125, 0.23], ["P", 0.625, 0.875, 0.23], ["P", 0.875, 0.625, 0.23], ["In", 0.0, 0.25, 0.184], ["In", 0.25, 0.0, 0.184], ["In", 0.0, 0.75, 0.184], ["In", 0.25, 0.5, 0.184], ["In", 0.5, 0.25, 0.184], ["In", 0.75, 0.0, 0.184], ["In", 0.5, 0.75, 0.184], ["In", 0.75, 0.5, 0.184], ["P", 0.125, 0.125, 0.138], ["P", 0.375, 0.375, 0.138], ["P", 0.125, 0.625, 0.138], ["P", 0.375, 0.875, 0.138], ["P", 0.625, 0.125, 0.138], ["P", 0.875, 0.375, 0.138], ["P", 0.625, 0.625, 0.138], ["P", 0.875, 0.875, 0.138], ["In", 0.0047, 0.9943, 0.0911], ["In", 0.247, 0.2536, 0.0916], ["In", 0.0021, 0.4956, 0.0903], ["In", 0.2529, 0.7478, 0.0889], ["In", 0.5107, 0.9876, 0.0935], ["In", 0.7554, 0.25, 0.0917], ["In", 0.4992, 0.5023, 0.0905], ["In", 0.7535, 0.7495, 0.0901], ["P", 0.1116, 0.3612, 0.0443], ["P", 0.3866, 0.123, 0.0552], ["P", 0.1211, 0.8676, 0.0395], ["P", 0.3868, 0.6325, 0.0406], ["P", 0.6339, 0.3799, 0.0435], ["P", 0.8798, 0.1217, 0.0463], ["P", 0.6235, 0.8646, 0.0441], ["P", 0.89, 0.6306, 0.04], ["In", 0.0094, 0.1998, 0.9899], ["In", 0.2698, 0.9974, 0.009], ["In", 0.0263, 0.7248, 0.9848], ["In", 0.2539, 0.4887, 0.0083], ["In", 0.513, 0.2348, 0.0054], ["In", 0.751, 0.001, 0.0023], ["In", 0.4937, 0.7674, 0.9857], ["In", 0.7233, 0.5412, 0.0035], ["O", 0.8372, 0.3696, 0.5734], ["O", 0.8065, 0.7936, 0.6282], ["Hf", 0.2027, 0.1221, 0.5526], ["O", 0.6963, 0.3057, 0.92], ["O", 0.3872, 0.6922, 0.9225], ["Hf", 0.013, 0.3838, 0.8013], ["Hf", 0.0179, 0.1184, 0.6238], ["Er", 0.8535, 0.6367, 0.6632], ["O", 0.1151, 0.7529, 0.7642], ["O", 0.6155, 0.0969, 0.9789], ["O", 0.3381, 0.768, 0.8372], ["Hf", 0.6932, 0.6765, 0.7448], ["Hf", 0.6614, 0.0106, 0.7404], ["Er", 0.0852, 0.7931, 0.5901], ["Hf", 0.9409, 0.2983, 0.5324], ["O", 0.8723, 0.3622, 0.4798], ["O", 0.5665, 0.4478, 0.8518], ["Hf", 0.9105, 0.2214, 0.7118], ["O", 0.6164, 0.728, 0.8687], ["O", 0.984, 0.2644, 0.6536], ["Hf", 0.822, 0.1232, 0.8072], ["O", 0.929, 0.1052, 0.8553], ["Hf", 0.2127, 0.2914, 0.7412], ["O", 0.9447, 0.7567, 0.9253], ["O", 0.4503, 0.2388, 0.8382], ["O", 0.4022, 0.9275, 0.9747], ["Hf", 0.1948, 0.5438, 0.5331], ["Er", 0.5337, 0.4832, 0.6572], ["O", 0.552, 0.4385, 0.5147], ["O", 0.6398, 0.8437, 0.754], ["Er", 0.6815, 0.498, 0.5603], ["O", 0.6575, 0.6617, 0.9646], ["O", 0.4948, 0.6577, 0.6352], ["O", 0.119, 0.155, 0.4937], ["O", 0.9763, 0.4989, 0.6481], ["O", 0.3875, 0.8166, 0.7359], ["Hf", 0.6978, 0.0927, 0.6452], ["Hf", 0.7006, 0.0344, 0.5338], ["Hf", 0.1382, 0.7778, 0.6932], ["O", 0.4229, 0.1735, 0.9448], ["O", 0.6671, 0.0416, 0.8067], ["Hf", 0.488, 0.984, 0.5922], ["O", 0.5798, 0.1053, 0.6964], ["Hf", 0.1092, 0.3844, 0.9002], ["O", 0.483, 0.062, 0.7624], ["O", 0.1522, 0.2844, 0.8051], ["Hf", 0.1624, 0.4955, 0.6549], ["O", 0.1128, 0.4339, 0.7503], ["Hf", 0.7331, 0.3984, 0.7524], ["O", 0.0038, 0.75, 0.6563], ["Hf", 0.4801, 0.2276, 0.7332], ["O", 0.1526, 0.9494, 0.5452], ["Hf", 0.9313, 0.7996, 0.7752], ["O", 0.7686, 0.2335, 0.6616], ["Hf", 0.3409, 0.6624, 0.6083], ["O", 0.1082, 0.9716, 0.883], ["O", 0.8552, 0.1436, 0.5147], ["O", 0.5784, 0.8579, 0.9313], ["O", 0.2591, 0.4784, 0.8681], ["O", 0.348, 0.8616, 0.4782], ["O", 0.3259, 0.5886, 0.7834], ["O", 0.5165, 0.8785, 0.8229], ["Hf", 0.3058, 0.8726, 0.5365], ["O", 0.774, 0.4975, 0.7989], ["O", 0.2275, 0.7622, 0.6402], ["O", 0.7474, 0.963, 0.6854], ["O", 0.211, 0.9372, 0.7036], ["O", 0.3661, 0.3357, 0.7638], ["O", 0.3134, 0.4377, 0.4951], ["O", 0.8373, 0.9367, 0.7878], ["Hf", 0.2809, 0.2541, 0.9536], ["Hf", 0.089, 0.0192, 0.7324], ["O", 0.5432, 0.421, 0.5944], ["Hf", 0.414, 0.3857, 0.5529], ["O", 0.3118, 0.1595, 0.7133], ["O", 0.37, 0.3442, 0.9967], ["O", 0.3278, 0.5349, 0.6511], ["Hf", 0.9817, 0.659, 0.8734], ["O", 0.983, 0.3418, 0.8597], ["Er", 0.1707, 0.8625, 0.8363], ["O", 0.8066, 0.8876, 0.9586], ["O", 0.6149, 0.2865, 0.7615], ["O", 0.4097, 0.9627, 0.8871], ["O", 0.0406, 0.5546, 0.8144], ["O", 0.415, 0.8216, 0.5821], ["O", 0.7785, 0.8877, 0.8754], ["Hf", 0.1635, 0.5912, 0.7688], ["O", 0.7351, 0.6555, 0.5129], ["O", 0.9408, 0.7337, 0.5608], ["O", 0.4637, 0.3127, 0.6791], ["O", 0.911, 0.105, 0.9437], ["O", 0.5223, 0.9086, 0.651], ["O", 0.159, 0.6093, 0.7041], ["O", 0.1573, 0.5594, 0.5963], ["Hf", 0.6193, 0.7751, 0.6329], ["O", 0.574, 0.1023, 0.8823], ["O", 0.6792, 0.7051, 0.6844], ["O", 0.1898, 0.1384, 0.6179], ["O", 0.0572, 0.5427, 0.9076], ["Er", 0.9356, 0.959, 0.9047], ["O", 0.1805, 0.1411, 0.9816], ["O", 0.7967, 0.1214, 0.7427], ["O", 0.8064, 0.6226, 0.8822], ["O", 0.7837, 0.8951, 0.5101], ["O", 0.2284, 0.4259, 0.9456], ["Hf", 0.7817, 0.7707, 0.5581], ["O", 0.5703, 0.6412, 0.7919], ["Hf", 0.4276, 0.738, 0.7853], ["O", 0.3136, 0.2383, 0.5277], ["O", 0.0003, 0.32, 0.942], ["O", 0.0339, 0.1887, 0.5672], ["Hf", 0.8558, 0.3803, 0.6384], ["O", 0.0819, 0.9924, 0.7916], ["O", 0.2283, 0.7225, 0.5504], ["Hf", 0.9013, 0.9094, 0.6596], ["Hf", 0.4539, 0.0588, 0.8308], ["Er", 0.8641, 0.244, 0.9025], ["Er", 0.3888, 0.4143, 0.8255], ["O", 0.7466, 0.2414, 0.842], ["Hf", 0.6061, 0.2725, 0.8715], ["Hf", 0.6932, 0.8672, 0.8223], ["O", 0.2899, 0.0403, 0.8241], ["O", 0.6227, 0.1068, 0.5885], ["Hf", 0.3235, 0.2285, 0.6484], ["O", 0.7774, 0.7244, 0.8028], ["O", 0.7321, 0.4919, 0.639], ["Hf", 0.7396, 0.7683, 0.9216], ["O", 0.0401, 0.9458, 0.6243], ["O", 0.6421, 0.1224, 0.4841], ["O", 0.99, 0.7922, 0.8333], ["O", 0.3483, 0.0299, 0.5583], ["O", 0.8908, 0.2824, 0.7774], ["O", 0.2032, 0.2377, 0.8963], ["O", 0.6771, 0.6606, 0.5883], ["Hf", 0.4591, 0.8034, 0.8823], ["O", 0.3267, 0.331, 0.6017], ["O", 0.3575, 0.545, 0.5602], ["O", 0.9682, 0.0671, 0.6866], ["O", 0.1757, 0.6381, 0.9717], ["O", 0.1352, 0.6202, 0.4815], ["O", 0.9898, 0.879, 0.7189], ["O", 0.4081, 0.0845, 0.637], ["O", 0.6599, 0.8936, 0.5833], ["O", 0.1507, 0.7196, 0.8808], ["O", 0.5399, 0.9725, 0.5254], ["Hf", 0.5106, 0.0272, 0.9355], ["Er", 0.398, 0.9764, 0.6992], ["Hf", 0.6784, 0.5802, 0.8408], ["O", 0.8516, 0.3853, 0.7076], ["Hf", 0.2364, 0.6079, 0.9129], ["O", 0.8485, 0.0465, 0.6176], ["O", 0.2065, 0.3432, 0.6797], ["O", 0.864, 0.6827, 0.731], ["Er", 0.1376, 0.1229, 0.8467], ["O", 0.0724, 0.1911, 0.7354], ["O", 0.6432, 0.5135, 0.7232], ["O", 0.0646, 0.4241, 0.5223]]}, "definitions": "The barrier for holes is the channel's valence edge less the insulator's, and that for electrons is the insulator's conduction edge less the channel's. By our own rule, the glass's valence edge passes over one filled level for every 20 anions, which in oxides usually puts it 0.2 to 0.7 eV under the highest, and with nitrogen can put it further. Its conduction edge passes over up to as many empty levels that are spread over fewer than ten atoms.", "run_times": ["r²SCAN and HSE06 on the channel's crystal in our DFT code (8 atoms): 28 s on 16 vCPUs (AMD EPYC).", "melt, quench and vibrations of the glass with PET-MAD, 6 runs (87 atoms): 873 to 2,507 s each on 4 vCPUs (AMD EPYC, Intel Xeon).", "r²SCAN relaxation of the glass in our DFT code, 6 runs (87 atoms): 126 to 917 s each on 16 vCPUs (AMD EPYC, Intel Xeon).", "levels of the glass in our DFT code, once with HSE06 and twice with dielectric-dependent PBE0, 6 runs (87 atoms): 383 to 683 s each on 16 vCPUs (Intel Xeon).", "melt and quench of the insulator on the channel with PET-MAD, 10 runs (245 atoms): 851 to 1,421 s each on 16 vCPUs (AMD EPYC).", "r²SCAN relaxation of the stack in our DFT code, 10 runs (245 atoms): 299 to 832 s each on 16 vCPUs (AMD EPYC, Intel Xeon)."]}